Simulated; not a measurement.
{"fragment": "Ru(dmbd)(CO)", "formula": "RuC7H10O", "abbreviations": {"dmbd": "2,3-dimethylbutadiene, C6H10"}, "face": "RuAl(100)", "about": "Part of a network of reactions for the thermal atomic layer deposition of RuAl on itself. The slab was cut from the crystal at rev-vdW-DF2's lattice (a = 2.993 Å), and is 8.8 Å thick, with its lowest 57% of atoms held and Al outermost. In rev-vdW-DF2 it had the lowest surface energy of 8 endings of 5 low-index faces that aren't polar, each in its smallest cell, at chemical potentials midway between those of the film's equilibria with its two neighbouring solids. In rev-vdW-DF2's tests of this slab with Cl, CO and an adatom, a finer k-mesh than the energies' moved an energy of adsorption by up to 0.02 eV (0.9%), a wider cell (where the site was the same) by 0.02 eV (0.9%), and more held layers by 0.02 eV (1.2%), where the percentages are of those energies' mean size.", "method": "Plane-wave PAW DFT. rev-vdW-DF2 made the structures and vibrations, from starts that learned potentials proposed, and r²SCAN+rVV10, optB88-vdW and RPBE are single points on those structures. optB88-vdW is close kin to rev-vdW-DF2, so their agreement shows little, and RPBE has no dispersion, so it binds large fragments too weakly. A star marks what is adsorbed. Each fragment is alone in its cell on a clean face, where a film that grows is crowded and rough. Energies are electronic, with no zero-point energy unless they say so. The slab is Al48Ru36, with its lowest 48 atoms held, in a cell of 1.07 nm² by 27.5 Å, with a dipole correction. Its k-mesh is 2×2 shifted for structures and 3×3 for energies, which are extrapolated from a Gaussian smearing of 0.2 eV. Each energy had a search for lower electronic states. rev-vdW-DF2's also tested for a magnet, and the other methods have spin only where it found one. Free molecules and solids were relaxed in rev-vdW-DF2 too, in cells and meshes of their own, and each method has one cutoff for them and the slab. Atoms count as bonded within 1.22 times the sum of their covalent radii plus 0.1 Å, and hollows of different stacking aren't told apart. Wavenumbers are with the slab held still, so by the reduced mass the stretch of a bond to one of its atoms is too low, by up to about half where that atom is much the lighter.", "search": "The learned potential PET-MAD relaxed 112 starts, which were made by docking it at random sites. It then tried 96 changes to the lowest. Another learned potential relaxed 144 more starts. DFT relaxed 3 of the proposed structures.", "known_errors": ["Against 9 binding energies of H, O and small molecules on Ru, Rh and Ir, derived from measurements, the mean absolute error was 0.33 eV (29% of the mean size) in rev-vdW-DF2, 0.49 (43%) in r²SCAN+rVV10, 0.33 (29%) in optB88-vdW and 0.29 (25%) in RPBE. In rev-vdW-DF2, all of them were too strong. RPBE's error is mostly that of NH₃ and two alkanes, which it binds too weakly or not at all. In rev-vdW-DF2, 7 differences between them of over 0.2 eV (0.61 on average) were 25% off, and 100% had the right sign. So rev-vdW-DF2 missed our pass mark (0.2 eV and 25%, with differences under 50% off and 85% right in sign). Trends between faces are barely tested. No measured case had a halogen, a precursor or a large ligand, or was on Mo or a compound.", "In all 26 whole reactions that were checked against tabulated enthalpies (of metal halides, carbonyls and RuO₄), all four methods put the way from the gaseous precursor to the film too far uphill, by a mean 1.6 to 1.9 eV a molecule (47% to 57% of the mean size). Their spread doesn't show this error, and how it's shared among the steps is unknown.", "A random 75 early fragments were searched again, about three times as hard and from another seed. In rev-vdW-DF2 that found a state over 0.1 eV lower (3% of a mean formation energy) in 6 of them, by at most 0.8 eV. The larger ones among them had had about 50 to 65 starts on PET-MAD, where later ones have 112."], "formation_energy_eV": {"reaction": "Ru(solid) + 7 CH4(g) + H2O(g) → Ru(dmbd)(CO)* + 10 H2(g)", "rev-vdW-DF2": 4.93, "r²SCAN+rVV10": 5.78, "optB88-vdW": 4.77, "RPBE": 6.73, "range": "1.96 eV, 35% of their mean size (1.01 eV without RPBE)", "signs": "agree"}, "in_rev-vdW-DF2": {"bonded": "Ru to 4 Al and 1 Ru; C to 1 Al (×2)", "bonds_to_the_slab_Å": {"Ru1–Al(s)": [2.56, 2.56, 2.66, 2.66], "Ru1–Ru(s)": [3.0], "C2–Al(s)": [2.34], "C11–Al(s)": [2.34]}, "own_bonds_Å": {"Ru1–C2": 2.33, "Ru1–C5": 2.15, "C2–C5": 1.46, "C5–C6": 1.5, "Ru1–C10": 2.15, "C5–C10": 1.44, "Ru1–C11": 2.33, "C10–C11": 1.46, "C10–C14": 1.5, "Ru1–C18": 1.85, "C18–O19": 1.18}, "bader_charge_e": -2.05, "bader_charges_e": {"Ru1": -0.61, "C2": -0.44, "C5": -0.07, "C6": 0.04, "C10": -0.07, "C11": -0.43, "C14": 0.04, "C18": 0.62, "O19": -1.18}, "work_function_eV": {"clean": 3.36, "with_it": 3.51}, "d_band_centre_of_the_bonded_atoms_when_clean_eV": -1.24, "largest_move_of_a_slab_atom_Å": 0.16, "wavenumbers_cm-1": "50 71 77 93 111 120 138 144 176 178 211 237 321 329 337 427 437 445 470 509 510 546 578 699 725 744 884 915 938 980 992 1017 1025 1039 1170 1214 1296 1361 1368 1390 1396 1421 1424 1435 1445 1455 1823 2903 2909 2928 2931 2991 2993 3006 3007 3028 3036", "poses_and_their_eV_above_it_on_the_structures_mesh": [["Ru to 4 Al and 1 Ru; C to 1 Al (×2)", 0.0], ["Ru to 4 Al and 1 Ru", 0.83]], "structure_Å": "Ru1 0.00 0.00 1.70; C2 0.19 -2.19 2.48; H3 1.11 -2.79 2.55; H4 -0.70 -2.83 2.36; C5 0.09 -1.16 3.51; C6 1.16 -1.04 4.56; H7 1.27 -0.01 4.93; H8 0.93 -1.69 5.42; H9 2.13 -1.36 4.15; C10 -1.11 -0.36 3.51; C11 -2.10 -0.66 2.48; H12 -3.00 -0.03 2.55; H13 -2.36 -1.72 2.36; C14 -1.40 0.68 4.56; H15 -2.06 1.46 4.15; H16 -1.92 0.22 5.42; H17 -0.50 1.17 4.94; C18 0.98 1.46 2.28; O19 1.57 2.34 2.82; Ru(s) -0.07 -0.10 -1.30; Al(s) 0.37 -2.13 0.15; Al(s) -0.50 1.94 0.12; Al(s) 1.98 0.29 0.12; Al(s) -2.10 -0.48 0.15"}, "run_times": ["a search for a fragment's poses with the learned potential PET-MAD (103 atoms): 1,207 s on 16 vCPUs (AMD EPYC).", "relaxations with a learned potential, and not DFT (103 atoms): 24 s on one shared H100.", "rev-vdW-DF2 relaxation of a slab, 4 runs (84 to 103 atoms): 28 to 300 s each on 16 vCPUs (AMD EPYC).", "rev-vdW-DF2 single point on a slab, with a search for lower electronic states, 3 runs (84 to 103 atoms): 16 to 382 s each on 16 vCPUs (AMD EPYC).", "r²SCAN+rVV10 single point on a slab, with a search for lower electronic states, 2 runs (84 to 103 atoms): 105 to 239 s each on 16 vCPUs (AMD EPYC).", "optB88-vdW single point on a slab, with a search for lower electronic states, 2 runs (84 to 103 atoms): 30 to 65 s each on 16 vCPUs (AMD EPYC).", "RPBE single point on a slab, with a search for lower electronic states, 2 runs (84 to 103 atoms): 25 to 50 s each on 16 vCPUs (AMD EPYC).", "rev-vdW-DF2 force constants of an adsorbate by finite differences in the DFT code, 4 runs (103 atoms): 377 to 604 s each on 16 vCPUs (AMD EPYC)."]}